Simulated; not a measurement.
{"formula": "Fe2GaO4", "space_group": "C2/c", "property": "altermagnetism and spin splitting", "method": {"name": "r²SCAN+U (U = 2.5 eV on Fe)", "program": "dft", "known_error": "Its classing of a given order agreed with a second analysis for all 137 antiferromagnets in our tests, so it is as sure as the calculated order and structure."}, "notes": ["These values belong to the calculated collinear order, which may well not be the real one, and another order would have others.", "The remaining notes are on the crystal's structure and ground state.", "In our tests on oxides, the gap in r²SCAN with a U missed measured ones by 0.5 eV on average, and was about as often too wide as too narrow.", "r²SCAN+U can choose the wrong magnetic order, or give one to a crystal that really has none.", "With a U, an order of the d orbitals can distort a crystal far more than it really does."], "values": {"is_altermagnet": false, "largest_spin_moment_within_a_sphere_μB": 3.99, "best_other_order_less_best_altermagnet_meV_per_magnetic_atom": -10}, "structure": {"cell": {"a": 8.363, "b": 8.454, "c": 5.87, "beta": 134.17}, "sites": [["Fe", "4a", 0, 0, 0], ["Fe", "4c", 0.25, 0.25, 0], ["Ga", "4e", 0, 0.3821, 0.25], ["O", "8f", 0.0007, 0.2532, 0.5115], ["O", "8f", 0.2478, 0.0099, 0.0019]], "relaxed_in": "r²SCAN+U (U = 2.5 eV on Fe)", "starting_structure": "a calculated one from the Open Quantum Materials Database"}, "ground_state": {"method": "r²SCAN+U", "program": "dft", "energy_above_hull_meV_per_atom": 15, "magnetic_order": "antiferromagnetic"}, "notes_on_the_results": {"notes": ["In the calculated order, spins are opposed in all of the Fe1–Fe1 pairs at 2.92 Å and in none at 2.95 Å. An element's sites are numbered as they come in the structure. The real crystal's pattern can be another.", "It isn't an altermagnet, since a translation takes one spin's atoms to the other's, which makes the two spins' bands the same at every k-point. Of the orders that were searched, the best altermagnet lies 10 meV per Fe higher. That compares the best order of each sort on the structure and k-points of the search's rougher runs, and so leaves out what each gains by relaxing.", "The remaining notes are on the crystal's structure and ground state.", "The crystal's structure is within 0.1 Å of space group Imma.", "The crystal's relaxation began in space group Fd-3m with 14 atoms in the primitive cell, and didn't keep that symmetry."]}}